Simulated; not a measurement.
{"material": "amorphous Si₀.₈La₀.₂O₁.₁₆N₀.₅ on Si", "family": "amorphous insulators on silicon, germanium and other cubic channels", "design": {"channel": "Si", "host": "Si", "guest": "La", "share": 0.2, "nitrogen": 0.3}, "what": "one periodic stack of amorphous Si₀.₈La₀.₂O₁.₁₆N₀.₅ and Si(001), with two interfaces", "formula": "La10N28O67Si127", "method": "A stack is periodic, with two abrupt interfaces on Si(001), and has no native oxide, interlayer, hydrogen or fixed charge. The insulator has just enough extra anions to take the electrons of the faces' cut bonds. The insulator was melted and quenched between the faces by the learned potential PET-MAD, with every mass set to 25 u, under restraints that keep the channel whole, its back bonds free of anions, the anions apart and the film unpolarised. Then r²SCAN relaxed it for up to about eight steps at one k-point, with the channel's inner planes held, and lined up the two sides by the potentials at their atoms. The insulator's edges are medians over 6 cells of the glass alone, which PET-MAD quenched and r²SCAN relaxed. They are from PBE0 with 1/ε∞ of exact exchange, in one snapshot of PET-MAD's zero-point and 300 K vibrations. The channel's edges are HSE06's at r²SCAN's lattice, with the valence edge raised as spin–orbit coupling raises r²SCAN's. The code is our DFT code, but for the channel's lattice and spin–orbit shift and the glass's ε∞, which are VASP's.", "check_against_measurements": {"summary": "This method failed its check, against internal photoemission from one group on 12 channels and photoemission from seven groups on silicon. Between channels, a change in the insulator's conduction edge over the channel's valence edge was 0.68 eV off (root mean square), where 0.5 was allowed and predicting no change gives 0.70. A change of insulator was 0.69 eV off for electrons, against 0.64, and 0.87 for holes, against 0.92. Without silica, both were about twice as far off as predicting no change. Against internal photoemission, the conduction edges of insulators other than silica lay 0.5 eV too low on silicon, on average, and 0.5 eV too high on germanium. Barriers for holes were 0.7 eV too high on average, and Al₂O₃'s and HfO₂'s on silicon 0.9 to 2.3 eV too high. Nine of the alloy channels weren't compared, SiGe among them. The channel's gap, which the barrier for electrons subtracts, is unchecked, as are the density, the permittivity and the bonds.", "properties": {}}, "caveats": ["The potential feels no long-range field, and it sets where the ions near the interface end up, and so the interface's dipole. Melting eight pairs again in r²SCAN moved their mean barriers by up to 0.7 eV, and the standard errors leave that out.", "A stack has a gap if r²SCAN gives it over 0.3 eV at its one k-point. The others are averaged in, and the mean is unsound if they are the majority.", "By our own rule, a cell is partly crystallised if its cations' strongest Bragg peak is over half a perfect crystal's. Glassy ones have 0.15 to 0.4 of it, and some lie between.", "The hybrid's gaps of these glasses can miss those of real films by about 2 eV either way. Silica's is 9.9 eV against a measured 8.9 (Afanas'ev and Stesmans, 2000)."], "against_photoemission": "This very pair wasn't compared. In the check's Si₀.₅₇Hf₀.₄₃O₁.₂₆N₀.₄₉ on Si, the insulator's conduction edge over the channel's valence edge is 0.38 eV above one group's measured value, and the barrier for holes is 0.60 eV above one group's measured value. Nitrogen moves the valence edge, and this design may miss by another amount.", "this_stack": {"electron_barrier_ev": 2.235, "hole_barrier_ev": 2.724, "r2scan_gap_at_one_k_point_ev": 0.428}, "mean_of_all_stacks": {"electron_barrier_ev": 1.963, "hole_barrier_ev": 2.996, "percent_with_a_gap": 70.0}, "partly_crystallised": false, "strongest_bragg_peak_of_the_cations": 0.196, "mean_atom_of_the_channel_faces": {"bonds_to_insulator_anions": 1.938, "bonds_to_insulator_cations": 0.0, "bonds_along_the_face": 0.0, "share_with_under_four_bonds": 0.062}, "largest_force_left_ev_angstrom": 0.128, "quench_ps": 13.8, "structure_from_learned_potential": {"lattice_angstrom": [[10.88, 0.0, 0.0], [0.0, 10.88, 0.0], [0.0, 0.0, 31.838]], "sites_fractional": [["Si", 0.022, 0.02, 0.4313], ["Si", 0.2252, 0.2087, 0.4181], ["Si", 0.0267, 0.5254, 0.4288], ["Si", 0.2101, 0.7452, 0.4335], ["Si", 0.5074, 0.0286, 0.4263], ["Si", 0.7197, 0.2223, 0.4236], ["Si", 0.5027, 0.5137, 0.4333], ["Si", 0.726, 0.7131, 0.4294], ["Si", 0.124, 0.375, 0.3858], ["Si", 0.3785, 0.1253, 0.3785], ["Si", 0.1157, 0.8759, 0.3852], ["Si", 0.3641, 0.6327, 0.3913], ["Si", 0.6113, 0.3739, 0.3866], ["Si", 0.8802, 0.1265, 0.3858], ["Si", 0.6208, 0.8711, 0.39], ["Si", 0.8761, 0.6198, 0.3856], ["Si", 0.9991, 0.2515, 0.3417], ["Si", 0.2448, 0.9948, 0.3413], ["Si", 0.995, 0.7494, 0.3421], ["Si", 0.2542, 0.501, 0.3442], ["Si", 0.5007, 0.2547, 0.3394], ["Si", 0.7509, 0.9954, 0.3446], ["Si", 0.4957, 0.748, 0.3448], ["Si", 0.7464, 0.4959, 0.3433], ["Si", 0.125, 0.125, 0.299], ["Si", 0.375, 0.375, 0.299], ["Si", 0.125, 0.625, 0.299], ["Si", 0.375, 0.875, 0.299], ["Si", 0.625, 0.125, 0.299], ["Si", 0.875, 0.375, 0.299], ["Si", 0.625, 0.625, 0.299], ["Si", 0.875, 0.875, 0.299], ["Si", 0.0, 0.0, 0.2563], ["Si", 0.25, 0.25, 0.2563], ["Si", 0.0, 0.5, 0.2563], ["Si", 0.25, 0.75, 0.2563], ["Si", 0.5, 0.0, 0.2563], ["Si", 0.75, 0.25, 0.2563], ["Si", 0.5, 0.5, 0.2563], ["Si", 0.75, 0.75, 0.2563], ["Si", 0.125, 0.375, 0.2136], ["Si", 0.375, 0.125, 0.2136], ["Si", 0.125, 0.875, 0.2136], ["Si", 0.375, 0.625, 0.2136], ["Si", 0.625, 0.375, 0.2136], ["Si", 0.875, 0.125, 0.2136], ["Si", 0.625, 0.875, 0.2136], ["Si", 0.875, 0.625, 0.2136], ["Si", 0.0, 0.25, 0.1709], ["Si", 0.25, 0.0, 0.1709], ["Si", 0.0, 0.75, 0.1709], ["Si", 0.25, 0.5, 0.1709], ["Si", 0.5, 0.25, 0.1709], ["Si", 0.75, 0.0, 0.1709], ["Si", 0.5, 0.75, 0.1709], ["Si", 0.75, 0.5, 0.1709], ["Si", 0.125, 0.125, 0.1281], ["Si", 0.375, 0.375, 0.1281], ["Si", 0.125, 0.625, 0.1281], ["Si", 0.375, 0.875, 0.1281], ["Si", 0.625, 0.125, 0.1281], ["Si", 0.875, 0.375, 0.1281], ["Si", 0.625, 0.625, 0.1281], ["Si", 0.875, 0.875, 0.1281], ["Si", 0.0002, 0.9983, 0.0832], ["Si", 0.2611, 0.2403, 0.0855], ["Si", 0.0042, 0.492, 0.0867], ["Si", 0.2519, 0.7499, 0.0827], ["Si", 0.5006, 0.997, 0.0841], ["Si", 0.755, 0.2485, 0.0868], ["Si", 0.4923, 0.5046, 0.0872], ["Si", 0.7603, 0.7437, 0.0862], ["Si", 0.1369, 0.3684, 0.0466], ["Si", 0.3736, 0.114, 0.0373], ["Si", 0.121, 0.869, 0.0385], ["Si", 0.3846, 0.6281, 0.0387], ["Si", 0.6151, 0.3704, 0.0508], ["Si", 0.8836, 0.1361, 0.0411], ["Si", 0.6414, 0.8757, 0.0458], ["Si", 0.8785, 0.6093, 0.0429], ["Si", 0.04, 0.2343, 0.9997], ["Si", 0.2216, 0.0116, 0.9939], ["Si", 0.023, 0.7062, 0.9999], ["Si", 0.2414, 0.503, 0.0023], ["Si", 0.5282, 0.2305, 0.003], ["Si", 0.7392, 0.0255, 0.0029], ["Si", 0.5473, 0.7332, 0.0019], ["Si", 0.7209, 0.5015, 0.0072], ["N", 0.5129, 0.3172, 0.9541], ["O", 0.2845, 0.1889, 0.7536], ["O", 0.8899, 0.9055, 0.7413], ["N", 0.1577, 0.9405, 0.6098], ["O", 0.556, 0.015, 0.6683], ["O", 0.6601, 0.944, 0.5967], ["Si", 0.2851, 0.9705, 0.5776], ["La", 0.0301, 0.1124, 0.5283], ["Si", 0.7339, 0.2784, 0.6483], ["O", 0.5223, 0.8247, 0.9625], ["N", 0.2876, 0.5651, 0.7156], ["O", 0.3615, 0.0045, 0.7032], ["N", 0.2437, 0.0478, 0.533], ["Si", 0.9684, 0.629, 0.7449], ["O", 0.0692, 0.2926, 0.7814], ["O", 0.6954, 0.047, 0.7438], ["O", 0.5705, 0.6572, 0.5177], ["Si", 0.0316, 0.8257, 0.8737], ["O", 0.6348, 0.1295, 0.9882], ["La", 0.5349, 0.3791, 0.8217], ["N", 0.6789, 0.8542, 0.8961], ["N", 0.2707, 0.9924, 0.8672], ["La", 0.2698, 0.5948, 0.8735], ["O", 0.7655, 0.7322, 0.4797], ["N", 0.1612, 0.7804, 0.8985], ["Si", 0.1959, 0.9628, 0.818], ["N", 0.551, 0.5351, 0.7001], ["O", 0.4341, 0.1652, 0.8367], ["Si", 0.4512, 0.5673, 0.5246], ["O", 0.1215, 0.0939, 0.8151], ["Si", 0.7193, 0.6288, 0.5172], ["O", 0.3792, 0.0309, 0.6122], ["N", 0.2875, 0.908, 0.7778], ["O", 0.145, 0.3346, 0.8864], ["O", 0.2567, 0.4344, 0.7887], ["O", 0.7541, 0.0954, 0.8961], ["Si", 0.4268, 0.6276, 0.7], ["O", 0.8824, 0.2992, 0.641], ["La", 0.8799, 0.4331, 0.5824], ["N", 0.1203, 0.1187, 0.977], ["Si", 0.0446, 0.8595, 0.5825], ["N", 0.4108, 0.7687, 0.7284], ["Si", 0.768, 0.198, 0.8585], ["N", 0.1661, 0.0953, 0.4514], ["Si", 0.2468, 0.577, 0.7669], ["N", 0.9404, 0.7106, 0.6999], ["Si", 0.2591, 0.7721, 0.5234], ["N", 0.1357, 0.1143, 0.6815], ["N", 0.6824, 0.4603, 0.7704], ["Si", 0.2999, 0.8809, 0.723], ["Si", 0.6082, 0.4124, 0.7267], ["O", 0.9427, 0.7065, 0.8708], ["O", 0.3221, 0.6401, 0.5153], ["N", 0.1163, 0.6328, 0.4481], ["O", 0.6684, 0.3676, 0.6154], ["O", 0.7456, 0.3852, 0.9725], ["Si", 0.1194, 0.9718, 0.662], ["N", 0.9214, 0.2021, 0.8494], ["O", 0.9598, 0.4299, 0.461], ["Si", 0.998, 0.1786, 0.8055], ["Si", 0.9678, 0.6237, 0.6558], ["O", 0.4066, 0.7948, 0.8963], ["La", 0.755, 0.9004, 0.5369], ["O", 0.4889, 0.0134, 0.9053], ["O", 0.6742, 0.1979, 0.8195], ["O", 0.1037, 0.6288, 0.7666], ["La", 0.7062, 0.7635, 0.8277], ["O", 0.2366, 0.6376, 0.6016], ["O", 0.6405, 0.5534, 0.8523], ["Si", 0.8516, 0.3789, 0.4912], ["Si", 0.8159, 0.0084, 0.7687], ["O", 0.0623, 0.5088, 0.5625], ["Si", 0.7601, 0.4842, 0.8723], ["La", 0.9678, 0.2852, 0.7035], ["Si", 0.1131, 0.4048, 0.9289], ["O", 0.0133, 0.3247, 0.9565], ["O", 0.4077, 0.4277, 0.8861], ["N", 0.3333, 0.6533, 0.8032], ["La", 0.5164, 0.0985, 0.7688], ["O", 0.4199, 0.6558, 0.6481], ["O", 0.3812, 0.2019, 0.6714], ["Si", 0.2772, 0.876, 0.9053], ["O", 0.6331, 0.6131, 0.9886], ["Si", 0.6835, 0.9898, 0.6432], ["Si", 0.1098, 0.6369, 0.577], ["Si", 0.2067, 0.316, 0.7628], ["Si", 0.5348, 0.8709, 0.914], ["O", 0.6208, 0.6076, 0.4346], ["Si", 0.6566, 0.3428, 0.9357], ["O", 0.4187, 0.022, 0.4681], ["N", 0.9344, 0.9505, 0.566], ["O", 0.8594, 0.6554, 0.7806], ["O", 0.3468, 0.845, 0.5578], ["Si", 0.8196, 0.5024, 0.7836], ["N", 0.2588, 0.4225, 0.9537], ["O", 0.5181, 0.8397, 0.8054], ["N", 0.1145, 0.7629, 0.5458], ["O", 0.8007, 0.9642, 0.9614], ["O", 0.3354, 0.1989, 0.9122], ["N", 0.7714, 0.4876, 0.5152], ["Si", 0.2538, 0.1952, 0.6994], ["O", 0.7375, 0.1291, 0.6454], ["O", 0.7628, 0.6953, 0.5608], ["La", 0.6285, 0.5854, 0.6252], ["O", 0.2774, 0.9431, 0.9513], ["O", 0.7957, 0.9504, 0.8141], ["Si", 0.7897, 0.9555, 0.9101], ["N", 0.0625, 0.5096, 0.6673], ["O", 0.0169, 0.7157, 0.6135], ["O", 0.7684, 0.2787, 0.4671], ["N", 0.2497, 0.8453, 0.4754], ["O", 0.8549, 0.464, 0.8318], ["O", 0.6234, 0.1153, 0.4404], ["O", 0.7537, 0.88, 0.6703], ["O", 0.9261, 0.479, 0.7458], ["O", 0.08, 0.8706, 0.8276], ["Si", 0.8851, 0.8584, 0.6938], ["O", 0.5126, 0.3124, 0.7489], ["Si", 0.2742, 0.0023, 0.4825], ["Si", 0.3982, 0.7834, 0.7835], ["O", 0.9387, 0.9331, 0.8948], ["O", 0.1369, 0.6088, 0.9922], ["Si", 0.3538, 0.5565, 0.6129], ["O", 0.9193, 0.2941, 0.5273], ["N", 0.7055, 0.3325, 0.8864], ["O", 0.4633, 0.4767, 0.4819], ["O", 0.9138, 0.1278, 0.7667], ["O", 0.9567, 0.7214, 0.9541], ["O", 0.1818, 0.8635, 0.6933], ["Si", 0.3754, 0.3408, 0.9257], ["La", 0.0815, 0.137, 0.9], ["N", 0.1902, 0.3397, 0.7097], ["N", 0.8108, 0.5462, 0.9153], ["N", 0.4548, 0.5231, 0.5756], ["O", 0.0659, 0.54, 0.9139], ["Si", 0.4213, 0.0621, 0.659], ["O", 0.301, 0.4454, 0.6424], ["O", 0.8368, 0.5762, 0.6392], ["Si", 0.3913, 0.0964, 0.8782], ["Si", 0.9364, 0.6244, 0.9152], ["Si", 0.2059, 0.4734, 0.6809], ["O", 0.9455, 0.9952, 0.4742], ["O", 0.9748, 0.9352, 0.6631], ["O", 0.7045, 0.3256, 0.6967]]}, "structure_after_r2scan": {"lattice_angstrom": [[10.88, 0.0, 0.0], [0.0, 10.88, 0.0], [0.0, 0.0, 31.838]], "sites_fractional": [["Si", 0.0167, 0.02, 0.431], ["Si", 0.2223, 0.2044, 0.4147], ["Si", 0.026, 0.5216, 0.4275], ["Si", 0.2099, 0.7419, 0.4321], ["Si", 0.507, 0.0251, 0.4246], ["Si", 0.7201, 0.2187, 0.4225], ["Si", 0.5034, 0.5143, 0.4322], ["Si", 0.7275, 0.7114, 0.4269], ["Si", 0.1244, 0.3736, 0.3841], ["Si", 0.3815, 0.1231, 0.377], ["Si", 0.1126, 0.8736, 0.3855], ["Si", 0.3638, 0.6319, 0.3912], ["Si", 0.6123, 0.3725, 0.3868], ["Si", 0.8796, 0.1256, 0.3846], ["Si", 0.6214, 0.8694, 0.3893], ["Si", 0.8772, 0.618, 0.3845], ["Si", 0.9982, 0.2503, 0.3408], ["Si", 0.241, 0.9937, 0.3414], ["Si", 0.9947, 0.7483, 0.3414], ["Si", 0.2548, 0.5009, 0.3434], ["Si", 0.5019, 0.2552, 0.3389], ["Si", 0.7497, 0.9949, 0.3438], ["Si", 0.4956, 0.7464, 0.3444], ["Si", 0.7458, 0.4953, 0.3429], ["Si", 0.125, 0.125, 0.299], ["Si", 0.375, 0.375, 0.299], ["Si", 0.125, 0.625, 0.299], ["Si", 0.375, 0.875, 0.299], ["Si", 0.625, 0.125, 0.299], ["Si", 0.875, 0.375, 0.299], ["Si", 0.625, 0.625, 0.299], ["Si", 0.875, 0.875, 0.299], ["Si", 0.0, 0.0, 0.2563], ["Si", 0.25, 0.25, 0.2563], ["Si", 0.0, 0.5, 0.2563], ["Si", 0.25, 0.75, 0.2563], ["Si", 0.5, 0.0, 0.2563], ["Si", 0.75, 0.25, 0.2563], ["Si", 0.5, 0.5, 0.2563], ["Si", 0.75, 0.75, 0.2563], ["Si", 0.125, 0.375, 0.2136], ["Si", 0.375, 0.125, 0.2136], ["Si", 0.125, 0.875, 0.2136], ["Si", 0.375, 0.625, 0.2136], ["Si", 0.625, 0.375, 0.2136], ["Si", 0.875, 0.125, 0.2136], ["Si", 0.625, 0.875, 0.2136], ["Si", 0.875, 0.625, 0.2136], ["Si", 0.0, 0.25, 0.1709], ["Si", 0.25, 0.0, 0.1709], ["Si", 0.0, 0.75, 0.1709], ["Si", 0.25, 0.5, 0.1709], ["Si", 0.5, 0.25, 0.1709], ["Si", 0.75, 0.0, 0.1709], ["Si", 0.5, 0.75, 0.1709], ["Si", 0.75, 0.5, 0.1709], ["Si", 0.125, 0.125, 0.1281], ["Si", 0.375, 0.375, 0.1281], ["Si", 0.125, 0.625, 0.1281], ["Si", 0.375, 0.875, 0.1281], ["Si", 0.625, 0.125, 0.1281], ["Si", 0.875, 0.375, 0.1281], ["Si", 0.625, 0.625, 0.1281], ["Si", 0.875, 0.875, 0.1281], ["Si", 0.9996, 0.0007, 0.083], ["Si", 0.2595, 0.2422, 0.0852], ["Si", 0.0026, 0.4942, 0.0863], ["Si", 0.2507, 0.7517, 0.0825], ["Si", 0.4994, 0.9994, 0.0837], ["Si", 0.7537, 0.2502, 0.0867], ["Si", 0.4922, 0.5057, 0.0868], ["Si", 0.7581, 0.7461, 0.086], ["Si", 0.1374, 0.3727, 0.0461], ["Si", 0.3727, 0.1186, 0.0361], ["Si", 0.1217, 0.8737, 0.0378], ["Si", 0.3854, 0.6328, 0.0382], ["Si", 0.6163, 0.3736, 0.0499], ["Si", 0.8845, 0.1416, 0.0405], ["Si", 0.6413, 0.8803, 0.0451], ["Si", 0.8779, 0.6136, 0.0424], ["Si", 0.041, 0.2407, 0.9987], ["Si", 0.2203, 0.0174, 0.9926], ["Si", 0.0231, 0.7118, 0.9998], ["Si", 0.2414, 0.5092, 0.0019], ["Si", 0.5286, 0.2357, 0.0015], ["Si", 0.7397, 0.0317, 0.0025], ["Si", 0.5476, 0.7389, 0.0011], ["Si", 0.7205, 0.5074, 0.0063], ["N", 0.513, 0.322, 0.9526], ["O", 0.2882, 0.1973, 0.7517], ["O", 0.8899, 0.9178, 0.739], ["N", 0.158, 0.9477, 0.6076], ["O", 0.5526, 0.0036, 0.6639], ["O", 0.6641, 0.9421, 0.5932], ["Si", 0.2853, 0.9764, 0.5755], ["La", 0.0304, 0.1157, 0.5303], ["Si", 0.7331, 0.2868, 0.6452], ["O", 0.5236, 0.8293, 0.961], ["N", 0.29, 0.5755, 0.7144], ["O", 0.3629, 0.0151, 0.7018], ["N", 0.2426, 0.0495, 0.5301], ["Si", 0.9708, 0.6409, 0.744], ["O", 0.0717, 0.3032, 0.7783], ["O", 0.6961, 0.0617, 0.7398], ["O", 0.5718, 0.6617, 0.5145], ["Si", 0.032, 0.8361, 0.8725], ["O", 0.6348, 0.1343, 0.9872], ["La", 0.539, 0.3879, 0.8201], ["N", 0.6788, 0.8685, 0.8944], ["N", 0.2707, 0.0026, 0.8656], ["La", 0.2678, 0.6009, 0.8722], ["O", 0.7698, 0.7292, 0.4772], ["N", 0.1625, 0.7891, 0.8964], ["Si", 0.1954, 0.9742, 0.8166], ["N", 0.5534, 0.5445, 0.6989], ["O", 0.4359, 0.1743, 0.8358], ["Si", 0.4525, 0.5728, 0.5233], ["O", 0.1223, 0.1055, 0.8126], ["Si", 0.719, 0.6259, 0.5139], ["O", 0.3767, 0.0413, 0.6099], ["N", 0.2874, 0.9187, 0.7765], ["O", 0.1446, 0.3479, 0.8849], ["O", 0.2599, 0.4437, 0.7867], ["O", 0.7597, 0.1094, 0.8956], ["Si", 0.4294, 0.6375, 0.6993], ["O", 0.8819, 0.3011, 0.6367], ["La", 0.8733, 0.4481, 0.5787], ["N", 0.1188, 0.1243, 0.9756], ["Si", 0.0457, 0.8621, 0.5821], ["N", 0.4107, 0.7791, 0.7273], ["Si", 0.7711, 0.2098, 0.8569], ["N", 0.1645, 0.092, 0.4478], ["Si", 0.2491, 0.5876, 0.7658], ["N", 0.9442, 0.7213, 0.6986], ["Si", 0.2585, 0.7755, 0.5222], ["N", 0.1413, 0.1275, 0.6776], ["N", 0.6871, 0.4671, 0.7685], ["Si", 0.3003, 0.8918, 0.7217], ["Si", 0.6122, 0.4203, 0.7248], ["O", 0.9431, 0.7172, 0.8699], ["O", 0.3227, 0.6439, 0.5141], ["N", 0.1167, 0.6284, 0.4463], ["O", 0.6698, 0.3808, 0.6131], ["O", 0.7462, 0.3952, 0.9707], ["Si", 0.1219, 0.9836, 0.6597], ["N", 0.9239, 0.2135, 0.8469], ["O", 0.9593, 0.4236, 0.4589], ["Si", 0.9993, 0.1905, 0.8026], ["Si", 0.97, 0.6301, 0.6554], ["O", 0.4078, 0.8061, 0.8945], ["La", 0.7622, 0.8992, 0.5332], ["O", 0.4876, 0.0245, 0.905], ["O", 0.6763, 0.2077, 0.8182], ["O", 0.106, 0.6391, 0.7659], ["La", 0.7084, 0.7777, 0.8266], ["O", 0.2382, 0.6474, 0.6014], ["O", 0.6438, 0.5652, 0.8495], ["Si", 0.8512, 0.3741, 0.4893], ["Si", 0.8156, 0.0225, 0.7654], ["O", 0.0637, 0.5132, 0.5631], ["Si", 0.762, 0.4965, 0.8708], ["La", 0.973, 0.3016, 0.6991], ["Si", 0.113, 0.4152, 0.928], ["O", 0.0151, 0.3318, 0.9553], ["O", 0.4087, 0.4366, 0.885], ["N", 0.3348, 0.6637, 0.8022], ["La", 0.5185, 0.1043, 0.7681], ["O", 0.4225, 0.6659, 0.6473], ["O", 0.3899, 0.209, 0.6696], ["Si", 0.2776, 0.8856, 0.9037], ["O", 0.6312, 0.6176, 0.9873], ["Si", 0.6829, 0.9935, 0.6395], ["Si", 0.1119, 0.6417, 0.5765], ["Si", 0.2104, 0.3249, 0.7607], ["Si", 0.5349, 0.8815, 0.913], ["O", 0.6217, 0.6073, 0.4328], ["Si", 0.6566, 0.3526, 0.934], ["O", 0.4162, 0.0207, 0.4658], ["N", 0.9342, 0.951, 0.5653], ["O", 0.8601, 0.6675, 0.7792], ["O", 0.3462, 0.8498, 0.5563], ["Si", 0.822, 0.5136, 0.7823], ["N", 0.2592, 0.4313, 0.9526], ["O", 0.5194, 0.8516, 0.8033], ["N", 0.1145, 0.7662, 0.5448], ["O", 0.8018, 0.9742, 0.9603], ["O", 0.3324, 0.2091, 0.9105], ["N", 0.7647, 0.4829, 0.5101], ["Si", 0.2606, 0.2039, 0.6972], ["O", 0.7221, 0.1382, 0.6405], ["O", 0.7666, 0.6833, 0.5585], ["La", 0.6304, 0.5976, 0.625], ["O", 0.2774, 0.9507, 0.9498], ["O", 0.7922, 0.9655, 0.8109], ["Si", 0.7902, 0.9678, 0.9092], ["N", 0.065, 0.5159, 0.6669], ["O", 0.0177, 0.7211, 0.6128], ["O", 0.7752, 0.2653, 0.4665], ["N", 0.2474, 0.8448, 0.4737], ["O", 0.8582, 0.4768, 0.8305], ["O", 0.6214, 0.1138, 0.4386], ["O", 0.7576, 0.8888, 0.6676], ["O", 0.9291, 0.4909, 0.7447], ["O", 0.0788, 0.8828, 0.8263], ["Si", 0.8884, 0.8692, 0.6917], ["O", 0.5166, 0.3207, 0.7472], ["Si", 0.2719, 0.001, 0.4801], ["Si", 0.3984, 0.7945, 0.7824], ["O", 0.9385, 0.9434, 0.8932], ["O", 0.1347, 0.6122, 0.9911], ["Si", 0.3567, 0.5675, 0.6119], ["O", 0.9188, 0.2978, 0.5275], ["N", 0.7083, 0.3447, 0.8848], ["O", 0.463, 0.4798, 0.4809], ["O", 0.9151, 0.1403, 0.7637], ["O", 0.958, 0.7315, 0.9538], ["O", 0.1828, 0.876, 0.6916], ["Si", 0.3753, 0.3498, 0.9247], ["La", 0.0821, 0.1488, 0.8981], ["N", 0.1976, 0.3486, 0.7077], ["N", 0.8089, 0.5598, 0.9142], ["N", 0.4578, 0.5353, 0.5747], ["O", 0.064, 0.55, 0.9131], ["Si", 0.4237, 0.0672, 0.6568], ["O", 0.3045, 0.4553, 0.6409], ["O", 0.839, 0.5815, 0.6394], ["Si", 0.3908, 0.1065, 0.8772], ["Si", 0.9357, 0.6357, 0.9146], ["Si", 0.2103, 0.4831, 0.6796], ["O", 0.9424, 0.9995, 0.4746], ["O", 0.977, 0.9479, 0.6613], ["O", 0.7085, 0.3356, 0.6937]]}, "definitions": "The barrier for holes is the channel's valence edge less the insulator's, and that for electrons is the insulator's conduction edge less the channel's. By our own rule, the glass's valence edge passes over one filled level for every 20 anions, which in oxides usually puts it 0.2 to 0.7 eV under the highest, and with nitrogen can put it further. Its conduction edge passes over up to as many empty levels that are spread over fewer than ten atoms.", "run_times": ["r²SCAN and HSE06 on the channel's crystal in our DFT code (8 atoms): 26 s on 16 vCPUs (Intel Xeon).", "melt, quench and vibrations of the glass with PET-MAD, 6 runs (114 atoms): 2,198 to 2,307 s each on 4 vCPUs (AMD EPYC).", "r²SCAN relaxation of the glass in our DFT code, 6 runs (114 atoms): 199 to 964 s each on 16 vCPUs (AMD EPYC, Intel Xeon).", "levels of the glass in our DFT code, once with HSE06 and twice with dielectric-dependent PBE0, 6 runs (114 atoms): 216 to 518 s each on 16 vCPUs (AMD EPYC, Intel Xeon).", "melt and quench of the insulator on the channel with PET-MAD, 10 runs (232 atoms): 568 to 1,410 s each on 16 vCPUs (AMD EPYC, Intel Xeon).", "r²SCAN relaxation of the stack in our DFT code, 10 runs (232 atoms): 103 to 299 s each on 16 vCPUs (AMD EPYC, Intel Xeon)."]}